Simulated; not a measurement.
{"formula": "CsFeCr2O8", "space_group": "C2/m", "property": "magnetic ground state among collinear orders", "method": {"name": "r²SCAN+U (U = 2.5 eV on Fe and 1 eV on Cr)", "program": "dft", "known_error": "On oxides and halides with a U in our tests, it told rightly whether a magnet has a net moment or is an antiferromagnet in 158 of 184, missed measured ordered moments by 0.3 μB on average, and gave an order to 10 of 11 that really have none. Its competing phases and elements may have used any of our builds. Put on one zero, their energies agreed within 0.13 meV per atom in nine of ten, but about one magnetic run in fifty ended in another state."}, "notes": ["The moments are spins alone, and a site's is that within a sphere whose radius is about 0.4 of its atom's shortest bond.", "A label such as O3 counts that element's sites, in the structure's order.", "In our tests on oxides, the gap in r²SCAN with a U missed measured ones by 0.5 eV on average, and was about as often too wide as too narrow."], "caution": "Some of these results are doubtful; see the notes after them.", "values": {"magnetic_order": "antiferromagnetic", "kind_of_order_is_decided_in_this_method": true, "net_moment_μB_per_formula_unit": 0.0, "site_moments_μB": {"Fe": [3.99, -3.99], "O3": [0.06, -0.06]}, "list_of_orders": [{"order": "the ground state's order (spins opposed in all of the Fe–Fe pairs at 5.19 Å and all at 8.47 Å)", "energy_meV_per_magnetic_atom": -5.9}, {"order": "spins opposed in all of the Fe–Fe pairs at 5.19 Å and none at 8.47 Å", "energy_meV_per_magnetic_atom": -5.9}, {"order": "spins opposed in half of the Fe–Fe pairs at 5.19 Å and none at 8.47 Å", "energy_meV_per_magnetic_atom": -3.4}, {"order": "spins opposed in half of the Fe–Fe pairs at 5.19 Å and all at 8.47 Å", "energy_meV_per_magnetic_atom": -3.4}, {"order": "parallel spins", "energy_meV_per_magnetic_atom": 0}]}, "structure": {"cell": {"a": 8.799, "b": 5.508, "c": 8.467, "beta": 95.96}, "sites": [["Cs", "2a", 0, 0, 0], ["Fe", "2c", 0, 0, 0.5], ["Cr", "4i", 0.3753, 0, 0.6884], ["O", "4i", 0.2251, 0, 0.557], ["O", "4i", 0.3268, 0, 0.8655], ["O", "8j", 0.0209, 0.2527, 0.335]], "relaxed_in": "r²SCAN+U (U = 2.5 eV on Fe and 1 eV on Cr)", "starting_structure": "a guess, made by putting other elements into another crystal's structure, and relaxing or resizing it with learned potentials"}, "ground_state": {"method": "r²SCAN+U", "program": "dft", "energy_above_hull_meV_per_atom": 0}, "notes_on_the_results": {"notes": ["By their coarse meshes of k-points, the list's energies can be several meV off.", "Spins are opposed in all of the Fe–Fe pairs at 5.19 Å and in none at 5.51 Å.", "This is the lowest state found from seven collinear starts. The list's distances and energies, per Fe, are from rougher runs with fewer k-points, on the structure relaxed from parallel spins. With the full k-points, and relaxed only where that promised a gain, this state lies 5.9 meV per Fe below parallel spins. Relaxing this order promised next to no gain, so its structure is the one to which the parallel start relaxed. The list leaves out further states, from 0.0 up."]}}